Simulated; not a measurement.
{"formula": "GaGeSbSe", "space_group": "P3m1", "property": "second-order optical susceptibility", "method": {"name": "r²SCAN perturbation theory to third order, for the electrons at low frequency with the ions held, on the structure from r²SCAN+rVV10", "program": "The DFT code, with our own scripts for the figures over directions", "known_error": "The error of these figures isn't known, since our tests against measurement counted no such run."}, "notes": ["The response has local fields but no excitons, and keeps r²SCAN's own gap, which is about 1.0 eV on its k-mesh, though a mesh can miss the band edges.", "The values leave out spin–orbit coupling."], "caution": "Some of these results are doubtful; see the notes after them.", "structure": {"cell": {"a": 3.956, "c": 8.052}, "sites": [["Ga", "1a", 0, 0, 0], ["Ge", "1a", 0, 0, 0.3001], ["Sb", "1b", "1/3", "2/3", 0.4577], ["Se", "1c", "2/3", "1/3", 0.8701]], "relaxed_in": "r²SCAN+rVV10", "starting_structure": "a calculated one from the Alexandria database"}, "values": {"powder_d_pm_per_V": null, "largest_d_with_pump_and_harmonic_polarised_alike_pm_per_V": null}, "ground_state": {"method": "r²SCAN+rVV10", "program": "dft", "energy_above_hull_meV_per_atom": 73, "magnetic_order": "none"}, "notes_on_the_results": {"notes": ["This run failed a check, so its figures are only in these notes, as calculated, and aren't given as values. In r²SCAN+rVV10 the least direct gap is only 0.55 eV, under our limit of 0.7 eV, below which a response of third order depends strongly on the gap, and may not be converged.", "d = χ⁽²⁾/2 in pm/V, with x along a and z along c: d₃₃ = +308, d₃₁ = +175, d₂₂ = +64.8, and symmetry gives the rest.", "Kurtz and Perry's root mean square over orientations, as for a powder, is 249 pm/V. With the pump and its harmonic polarised alike, d reaches 323 pm/V, at θ = 35° from z and φ = −30° from x.", "The electrons' refractive index at low frequency is 3.372 for light polarised across c and 3.053 along it. Miller's ratio, the powder's d over the cube of the mean susceptibility of 9.69, is 0.274 pm/V. The run bounds its own numerical error at 2.23 pm/V in an entry of d.", "The remaining notes are on the crystal's structure and ground state.", "In r²SCAN+rVV10, a gap as narrow as this crystal's is often half the real one, or less."]}, "run_times": {"this_property": ["r²SCAN DFPT Raman tensors and χ⁽²⁾ with their ground state (4 atoms, 108 k-points, 1,183-point k-mesh for the density and further k-points of its own for the field's response): 97 s on 16 vCPUs (AMD EPYC)."]}}